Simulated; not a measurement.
{"formula": "K3ScV2O8", "space_group": "P-3m1", "property": "spin–orbit splittings at the band edges", "method": {"name": "r²SCAN with spin–orbit coupling", "program": "dft", "known_error": "In our tests on 11 semiconductors with no atom heavier than tellurium, r²SCAN's split-off energies were typically 5% under the measured ones (in Carrier and Wei, arXiv:cond-mat/0403409), while its gaps are usually too narrow, and its spin splittings have had only one test against measurement (Sakano et al., arXiv:1205.3005)."}, "notes": ["The bands, and so the gap, were made self-consistent with spin–orbit coupling, with no atom moved.", "The crystal has an inversion, which with time reversal keeps every level twofold, so no band's spins are split.", "The remaining notes are on the crystal's structure and ground state.", "In a chromate or an alkali metal's vanadate, the gap in r²SCAN can be too wide, as four were by 15 to 23% in our tests."], "values": {"r²SCAN_gap_without_the_coupling_eV": 3.52, "r²SCAN_gap_with_the_coupling_eV": 3.52, "valence_top_at": "M", "conduction_bottom_at": "Γ", "valence_spin_splitting_meV": 0, "valence_spin_splitting_coefficient_α_eV_Å": 0, "conduction_spin_splitting_meV": 0, "conduction_spin_splitting_coefficient_α_eV_Å": 0}, "structure": {"cell": {"a": 5.755, "c": 7.422}, "sites": [["K", "1a", 0, 0, 0], ["K", "2d", "1/3", "2/3", 0.317], ["Sc", "1b", 0, 0, 0.5], ["V", "2d", "1/3", "2/3", 0.7502], ["O", "2d", "1/3", "2/3", 0.9718], ["O", "6i", 0.1704, 0.8296, 0.6681]], "relaxed_in": "r²SCAN", "starting_structure": "a measured one from the Crystallography Open Database"}, "ground_state": {"method": "r²SCAN", "program": "dft", "energy_above_hull_meV_per_atom": 0, "magnetic_order": "none"}, "notes_on_the_results": {"notes": ["Without the coupling, neither edge is a threefold level that lies clear of the other bands, so no split-off energy is given."]}, "run_times": {"this_property": ["r²SCAN+SOC single point with band energies (14 atoms, 48 k-points, with a search for the band edges over many further k-points): 14 s on 16 vCPUs (AMD EPYC)."]}}